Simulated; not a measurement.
{"material": "amorphous SiO₂/largely crystalline HfO₂ with an oxide layer of 50% Mg and 50% V, at 3.6×10¹⁴ cations/cm²", "family": "thinner and thicker dipole layers between amorphous silica and largely crystalline hafnia", "design": {"dopant": "V", "codopant": "Mg", "share": 50, "cations": 4}, "added_cations_1e14_per_cm2": {"Mg": 1.81, "V": 1.81}, "method": "Learned potentials made this structure. NEP89 quenched the two films, and PET-MAD relaxed them, and then, with every mass set to 25 u, melted the middle of the stack at 5000 K, held it at 3200 K for 4.5 ps, cooled it to 1400 K in 9 ps and then to 100 K, and relaxed it. r²SCAN at 500 eV (PAW, Γ point, dipole correction) then relaxed it for up to 12 steps, towards 0.12 eV/Å. Atoms tagged 0 stayed where the potentials put them, and those tagged 2 moved as one body. The undoped stacks' and crystalline oxides' values were calculated beforehand in the DFT code, with the same PAW files. A threshold shift is the vacuum step of a blank, which is the same stack with a layer of HfO₂, less this stack's. The blank's layer has as many cations as this one. What HSE06 adds to the blank is taken from a blank with eight. No cell was tested for whether bonds still join the silica to the hafnia.", "check_against_measurements": "At this dose the method failed its check. With La, Al and Y, mean shifts from the blank were 0.165 V off, where predicting no shift gives 0.166, though the three came out in the measured order. From the stack with no layer, which wasn't the check's zero, they were 0.05 V off. The measured values were interpolated or scaled from other doses, and the other elements and quantities are unchecked at this one. Measured with Mg alone, in other stacks: −0.2 V (Ritzenthaler et al., ICICDT 2015) and −0.5 V (Sato et al., VLSI Symposium 2008), both at unknown doses. No measured shift was compared for V.", "limits": "There is no silicon channel, gate metal or fixed charge, and the layer was put at the interface by hand. The potentials have no explicit long-range electrostatics. PET-MAD's energies favour large dipoles more than r²SCAN's do, so it probably exaggerates differences between layers. The slab's free faces can set its gap. The melt's height is fixed by an assumed volume for each oxide, which the added thickness mostly repeats.", "note": "This is one small glass. Its step scatters from glass to glass by 0.6 to 1.2 V, depending on the layer, so only the mean of many is a prediction. A state's shares are as the DFT code divides it among the atoms, and another division would give other shares.", "zero_of_the_shifts": "The blank only adds HfO₂ to HfO₂, which should shift nothing, yet its vacuum step lies 0.21 ± 0.05 V from that of the stack with no layer, for an unknown cause. So the zero of these shifts is unsure by about that much, and those from the blank were mostly more negative than the measured ones. This layer's mean shift is negative from the blank and positive from the stack with no layer, so the calculation doesn't show which way it moves a threshold.", "threshold_shift_of_all_cells_V": {"mean": -0.188, "standard_error": 0.069, "cells": 125, "mean_from_the_stack_with_no_layer": 0.022}, "r2SCAN": {"vacuum_step_hafnia_less_silica_eV": -1.58, "slab_gap_eV": 2.022, "highest_filled_state_shares": {"Si": 0.04, "O": 0.94, "Hf": 0.0, "V": 0.0, "Mg": 0.01}, "lowest_empty_state_shares": {"Si": 0.0, "O": 0.25, "Hf": 0.04, "V": 0.71, "Mg": 0.0}, "threshold_shift_V": -0.133, "largest_force_left_eV_per_angstrom": 0.059, "dopants": {"Mg": {"effective_coordination_number": 3.78, "oxygen_bond_angstrom": 1.998, "share_of_its_oxygens_on_Si": 0.83, "share_of_its_oxygens_on_Hf": 0.17}, "V": {"effective_coordination_number": 4.1, "oxygen_bond_angstrom": 1.744, "share_of_its_oxygens_on_Si": 0.22, "share_of_its_oxygens_on_Hf": 0.67}}, "Si_O_Si_bridges": 40, "oxygens_on_one_Si": 16, "O_O_bonds": 0}, "structure_from_the_learned_potentials": {"cell_angstrom": [10.5, 10.5, 28.0], "elements": "Si O Si O O O O Si Si Si O Si Si O O O O O Si O O O Si Si O O Si O O Si Si O Si O O O O O Si O O Si O O O O O Si Si O O O O Si Si O O O O O O Si Si O O O O Si O Si O O O Hf Hf O Hf Hf O Hf Hf O O O O O O O O O Hf Hf Hf O O O O O O O Hf Hf Hf Hf O O O O Hf O O O Hf O O Hf O O O O O Hf O O O O O Hf O O O O Hf O Hf Hf Hf Hf O O O O O Hf V O Mg O O O O O O Mg V", "tags": "11111001000011011001110101010110000100111000010100101100000111001011101122211121121121111122211112121112121211111212221211212212111211111211122111111111111", "positions_angstrom": [[6.518, 6.738, 9.742], [9.233, 8.961, 12.71], [1.363, 4.289, 10.513], [3.322, 2.309, 11.954], [6.996, 0.683, 9.437], [4.228, 0.771, 5.992], [3.615, 0.023, 8.347], [0.707, 6.936, 9.916], [8.544, 1.323, 6.108], [1.654, 8.799, 6.613], [7.317, 7.693, 6.09], [6.32, 3.353, 6.145], [6.214, 6.366, 15.628], [7.103, 3.236, 10.016], [10.498, 6.438, 8.534], [6.69, 8.258, 10.043], [0.886, 3.198, 11.533], [3.289, 8.769, 6.443], [4.272, 9.977, 6.962], [6.431, 9.441, 12.726], [1.892, 1.547, 14.455], [7.689, 6.541, 15.02], [1.027, 1.058, 5.824], [6.249, 2.173, 9.169], [3.034, 5.487, 8.009], [4.77, 1.966, 9.792], [7.544, 6.204, 6.732], [0.046, 8.221, 10.561], [8.376, 9.32, 7.973], [4.208, 3.569, 12.644], [6.874, 4.226, 11.3], [3.107, 3.1, 7.119], [0.102, 6.146, 6.954], [7.594, 2.522, 5.56], [7.888, 10.376, 5.693], [7.208, 5.735, 10.854], [9.104, 5.886, 6.425], [1.35, 9.315, 8.154], [3.665, 1.23, 10.738], [9.36, 10.454, 10.237], [0.493, 5.62, 10.828], [2.081, 4.222, 7.654], [1.308, 1.248, 7.429], [0.946, 4.78, 6.646], [2.177, 1.953, 5.046], [0.751, 10.396, 12.039], [8.712, 1.345, 7.753], [6.814, 10.293, 14.037], [7.343, 9.203, 6.693], [6.665, 4.953, 6.152], [5.294, 4.172, 11.626], [1.139, 9.95, 5.566], [4.288, 10.388, 11.372], [3.387, 5.985, 9.528], [8.544, 0.18, 8.877], [5.803, 9.532, 7.084], [6.145, 2.661, 7.623], [0.892, 7.412, 6.304], [7.179, 6.339, 8.311], [3.229, 7.749, 13.605], [1.256, 3.74, 8.972], [8.225, 2.682, 13.728], [2.012, 0.276, 8.541], [4.918, 3.121, 5.308], [2.325, 7.201, 9.788], [10.025, 1.533, 5.464], [2.185, 0.984, 10.001], [10.072, 9.479, 11.438], [2.941, 4.782, 10.552], [3.613, 2.255, 5.818], [4.913, 6.374, 9.684], [3.86, 8.571, 18.78], [2.026, 9.682, 21.106], [9.032, 8.01, 22.236], [0.293, 5.574, 20.627], [0.445, 6.192, 18.666], [9.032, 2.661, 20.033], [0.939, 1.703, 12.784], [9.041, 4.584, 21.133], [4.006, 4.473, 17.398], [5.905, 8.103, 18.513], [7.282, 6.765, 22.364], [5.293, 6.335, 14.274], [7.224, 1.088, 19.74], [5.53, 1.618, 21.81], [5.966, 4.944, 16.401], [7.196, 6.419, 18.765], [2.269, 3.626, 17.926], [8.792, 5.117, 17.313], [5.715, 7.503, 16.652], [3.773, 0.283, 21.643], [7.274, 0.282, 21.654], [5.529, 8.019, 22.229], [6.847, 1.674, 16.377], [3.845, 3.682, 19.745], [5.246, 10.49, 14.59], [1.742, 1.211, 18.124], [3.784, 9.205, 22.946], [7.777, 9.561, 15.116], [9.032, 1.614, 21.826], [9.032, 7.964, 14.477], [1.895, 2.431, 16.237], [3.629, 10.474, 18.077], [3.792, 5.577, 20.626], [3.558, 6.054, 18.624], [2.031, 1.618, 21.808], [3.624, 3.362, 15.784], [2.021, 7.112, 20.429], [7.423, 3.572, 17.21], [3.868, 1.14, 19.749], [9.757, 0.005, 17.147], [7.85, 8.862, 18.279], [2.06, 2.731, 19.824], [5.543, 4.591, 21.123], [8.246, 3.619, 15.123], [0.271, 0.28, 21.653], [5.523, 7.111, 20.423], [3.782, 6.763, 22.367], [3.269, 4.77, 13.274], [0.278, 9.2, 22.954], [10.083, 6.355, 13.987], [7.638, 0.362, 17.747], [7.272, 9.203, 22.954], [1.935, 9.362, 17.45], [2.042, 4.588, 21.124], [0.283, 6.76, 22.373], [7.32, 3.735, 19.498], [7.297, 5.575, 20.626], [0.258, 3.542, 19.705], [5.095, 2.853, 13.763], [0.631, 3.864, 15.689], [5.531, 9.683, 21.094], [5.068, 1.828, 15.417], [5.684, 10.166, 17.92], [9.703, 5.142, 15.474], [9.096, 7.133, 18.21], [5.575, 2.731, 20.058], [2.028, 8.014, 22.234], [9.703, 2.128, 13.523], [9.798, 7.46, 16.342], [10.479, 0.834, 19.724], [9.035, 7.107, 20.428], [9.026, 9.678, 21.108], [2.052, 7.534, 18.449], [3.562, 6.245, 14.264], [0.173, 8.702, 18.919], [6.169, 9.829, 10.843], [7.291, 1.345, 13.752], [5.445, 3.062, 17.939], [3.137, 6.076, 15.91], [8.704, 2.205, 18.023], [3.594, 0.94, 16.395], [7.772, 3.687, 12.532], [4.397, 9.362, 13.108], [0.454, 10.277, 18.247]]}, "structure_after_r2SCAN": {"cell_angstrom": [10.5, 10.5, 28.0], "elements": "Si O Si O O O O Si Si Si O Si Si O O O O O Si O O O Si Si O O Si O O Si Si O Si O O O O O Si O O Si O O O O O Si Si O O O O Si Si O O O O O O Si Si O O O O Si O Si O O O Hf Hf O Hf Hf O Hf Hf O O O O O O O O O Hf Hf Hf O O O O O O O Hf Hf Hf Hf O O O O Hf O O O Hf O O Hf O O O O O Hf O O O O O Hf O O O O Hf O Hf Hf Hf Hf O O O O O Hf V O Mg O O O O O O Mg V", "tags": "11111001000011011001110101010110000100111000010100101100000111001011101122211121121121111122211112121112121211111212221211212212111211111211122111111111111", "positions_angstrom": [[6.501, 6.766, 9.724], [9.149, 9.048, 12.666], [1.331, 4.302, 10.495], [3.267, 2.356, 11.906], [6.996, 0.695, 9.445], [4.228, 0.771, 5.992], [3.615, 0.023, 8.347], [0.688, 6.944, 9.916], [8.544, 1.323, 6.108], [1.654, 8.799, 6.613], [7.317, 7.693, 6.09], [6.32, 3.353, 6.145], [6.063, 6.424, 15.528], [7.07, 3.266, 9.996], [10.498, 6.438, 8.534], [6.674, 8.287, 10.023], [0.82, 3.214, 11.505], [3.289, 8.769, 6.443], [4.272, 9.977, 6.962], [6.328, 9.39, 12.731], [1.792, 1.59, 14.389], [7.548, 6.594, 14.946], [1.027, 1.058, 5.824], [6.239, 2.176, 9.164], [3.034, 5.487, 8.009], [4.758, 1.975, 9.782], [7.544, 6.204, 6.732], [0.003, 8.222, 10.553], [8.376, 9.32, 7.973], [4.132, 3.628, 12.577], [6.822, 4.263, 11.262], [3.107, 3.1, 7.119], [0.102, 6.146, 6.954], [7.594, 2.522, 5.56], [7.888, 10.376, 5.693], [7.177, 5.774, 10.85], [9.104, 5.886, 6.425], [1.35, 9.315, 8.154], [3.636, 1.261, 10.718], [9.384, 10.49, 10.223], [0.479, 5.636, 10.837], [2.081, 4.222, 7.654], [1.308, 1.248, 7.429], [0.946, 4.78, 6.646], [2.177, 1.953, 5.046], [0.768, 10.364, 12.021], [8.712, 1.345, 7.753], [6.686, 10.317, 13.996], [7.343, 9.203, 6.693], [6.665, 4.953, 6.152], [5.242, 4.228, 11.585], [1.139, 9.95, 5.566], [4.243, 10.421, 11.366], [3.37, 6.0, 9.519], [8.544, 0.18, 8.877], [5.803, 9.532, 7.084], [6.145, 2.661, 7.623], [0.892, 7.412, 6.304], [7.179, 6.339, 8.311], [3.05, 7.792, 13.519], [1.245, 3.739, 8.964], [8.131, 2.668, 13.656], [2.012, 0.276, 8.541], [4.918, 3.121, 5.308], [2.306, 7.213, 9.787], [10.025, 1.533, 5.464], [2.161, 1.004, 9.988], [10.056, 9.494, 11.415], [2.913, 4.79, 10.533], [3.613, 2.255, 5.818], [4.894, 6.404, 9.664], [3.711, 8.645, 18.702], [1.894, 9.77, 20.998], [8.9, 8.099, 22.128], [0.16, 5.662, 20.52], [0.307, 6.274, 18.561], [8.905, 2.738, 19.928], [0.854, 1.7, 12.718], [8.909, 4.672, 21.026], [3.872, 4.542, 17.291], [5.754, 8.169, 18.402], [7.15, 6.854, 22.256], [5.132, 6.405, 14.183], [7.091, 1.155, 19.632], [5.398, 1.706, 21.702], [5.829, 5.0, 16.294], [7.052, 6.484, 18.653], [2.137, 3.697, 17.833], [8.66, 5.188, 17.193], [5.553, 7.566, 16.544], [3.641, 0.371, 21.535], [7.142, 0.37, 21.547], [5.397, 8.107, 22.122], [6.712, 1.738, 16.289], [3.716, 3.776, 19.648], [5.116, 10.545, 14.524], [1.611, 1.272, 18.054], [3.652, 9.293, 22.838], [7.641, 9.625, 15.106], [8.9, 1.702, 21.718], [8.901, 8.02, 14.401], [1.759, 2.481, 16.158], [3.485, 10.539, 17.995], [3.66, 5.665, 20.518], [3.432, 6.136, 18.516], [1.899, 1.706, 21.7], [3.478, 3.419, 15.699], [1.889, 7.2, 20.322], [7.294, 3.64, 17.117], [3.74, 1.235, 19.646], [9.624, 0.092, 17.058], [7.706, 8.923, 18.181], [1.936, 2.82, 19.723], [5.41, 4.679, 21.015], [8.144, 3.614, 15.041], [0.139, 0.368, 21.545], [5.391, 7.199, 20.316], [3.65, 6.852, 22.259], [3.161, 4.808, 13.201], [0.146, 9.288, 22.847], [9.951, 6.418, 13.906], [7.498, 0.42, 17.64], [7.14, 9.292, 22.847], [1.786, 9.432, 17.343], [1.909, 4.676, 21.017], [0.15, 6.848, 22.265], [7.188, 3.817, 19.4], [7.165, 5.663, 20.518], [0.129, 3.621, 19.611], [5.008, 2.928, 13.718], [0.492, 3.904, 15.588], [5.399, 9.772, 20.986], [4.929, 1.886, 15.35], [5.541, 10.224, 17.83], [9.56, 5.168, 15.352], [8.952, 7.204, 18.087], [5.439, 2.815, 19.954], [1.896, 8.102, 22.127], [9.595, 2.076, 13.435], [9.674, 7.577, 16.256], [10.331, 0.912, 19.616], [8.903, 7.196, 20.32], [8.894, 9.766, 21.001], [1.917, 7.607, 18.331], [3.401, 6.295, 14.176], [0.033, 8.782, 18.842], [6.122, 9.837, 10.84], [7.165, 1.354, 13.651], [5.31, 3.126, 17.842], [2.989, 6.143, 15.826], [8.569, 2.275, 17.929], [3.458, 0.999, 16.323], [7.709, 3.713, 12.494], [4.27, 9.372, 13.068], [0.313, 10.344, 18.16]]}, "run_times": ["melt and quench of 2 cells with the learned potential PET-MAD, 64 runs (155 atoms): 1,816 to 5,618 s each on 4 vCPUs (AMD EPYC, Intel Xeon).", "r²SCAN relaxation, 128 runs (155 atoms): 90 to 798 s each on 16 vCPUs (AMD EPYC, Intel Xeon).", "HSE06 single point, 4 runs (155 atoms): 434 to 780 s each on 16 vCPUs (AMD EPYC)."]}